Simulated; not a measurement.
{"formula": "SrYPt2Ga2", "space_group": "P-3m1", "property": "relaxed structure and formation energy", "method": {"name": "r²SCAN", "program": "our DFT code", "known_error": "On alloys and other crystals with few anions or none in our tests, it missed measured formation enthalpies by 0.05 eV per atom and volumes by 1.5% on average. Its competing phases and elements may have used one too. Put on one zero, their energies agreed within 0.13 meV per atom in nine of ten, but about one magnetic run in fifty ended in another state."}, "notes": ["A learned potential took the relaxation's first steps, and DFT finished it. No distortion of lower symmetry was looked for, except any that an order of spins or orbitals brings, so the crystal may be unstable against one.", "The values with spin–orbit coupling rest on a further run, with no atom moved. All the others leave it out. In our tests on six compounds, our DFT code and VASP differed by 0.01 eV per atom on average in the coupling's effect on the formation energy.", "The hull is built from a list of measured and predicted phases of these elements, in the same method. Most of those were relaxed by a learned potential and then loosely by DFT, which in a few left the potential's cell as it was.", "In our tests the cohesive energies of 22 transition metals missed by 0.4 eV per atom on average, and a compound carries its elements' errors in proportion.", "The states at the Fermi level are averaged over about 0.1 eV.", "Our list of phases has no other structure of this formula, so none was compared."], "structure": {"cell": {"a": 4.412, "c": 7.818}, "sites": [["Sr", "1a", 0, 0, 0], ["Y", "1b", 0, 0, 0.5], ["Pt", "2d", "1/3", "2/3", 0.2924], ["Ga", "2d", "1/3", "2/3", 0.7179]], "relaxed_in": "r²SCAN", "before_relaxation": {"source": "a calculated one from the Alexandria database", "space_group": "P-3m1", "cell": {"a": 4.463, "c": 7.776}, "sites": [["Sr", "1a", 0, 0, 0], ["Y", "1b", 0, 0, 0.5], ["Pt", "2d", "1/3", "2/3", 0.2924], ["Ga", "2d", "1/3", "2/3", 0.717]]}}, "values": {"formation_energy_eV_per_atom": -1.045, "energy_above_hull_meV_per_atom": 16, "cohesive_energy_eV_per_atom": 4.87, "band_gap_eV": 0.0, "states_at_fermi_level_per_eV_per_atom": 0.53, "unenhanced_sommerfeld_coefficient_mJ_per_K2_per_mol_of_atoms": 1.24, "density_g_per_cm3": 8.89, "volume_Å3_per_atom": 21.97, "magnetic_order": "none", "formation_energy_with_spin_orbit_eV_per_atom": -1.031, "band_gap_with_spin_orbit_eV": 0.0, "states_at_fermi_level_with_spin_orbit_per_eV_per_atom": 0.44, "dimensions_of_bonding": 3, "is_polar": false, "nearest_neighbours_Å": {"Pt–Ga": 2.55, "Y–Pt": 3.02, "Sr–Ga": 3.37}, "neighbours": {"Sr": "6 Ga at 3.37 Å and 6 Pt at 3.42 Å", "Y": "6 Pt at 3.02 Å and 6 Ga at 3.06 Å", "Pt": "3 Ga at 2.55 Å, 3 Y at 3.02 Å and 3 Sr at 3.42 Å [1 more Ga at 3.33 Å]", "Ga": "3 Pt at 2.55 Å, 3 Y at 3.06 Å and 3 Sr at 3.37 Å [1 more Pt at 3.33 Å]"}, "shortest_distances_of_other_pairs_Å": {"Sr–Y": 3.91}, "lowest_mixture_of_other_formulas": [{"formula": "SrPtGa", "space_group": "P2_13", "share_of_atoms": 0.5, "formation_energy_eV_per_atom": -0.92, "structure_is_from": "Alexandria"}, {"formula": "YPtGa", "space_group": "Pnma", "share_of_atoms": 0.5, "formation_energy_eV_per_atom": -1.203, "structure_is_from": "the Materials Project"}], "energy_above_that_mixture_meV_per_atom": 16}, "notes_on_the_results": {"notes": ["The formation energy is relative to fcc Sr (ferromagnetic in r²SCAN, unlike the real metal; the moments lower that metal by about 8 meV per Sr atom), hcp Y (ferromagnetic in r²SCAN, unlike the real metal; the moments lower that metal by about 40 meV per Y atom), fcc Pt and α-Ga.", "No lower state came from starting with parallel spins."]}, "run_times": {"relaxation_and_ground_state": ["The learned potential PET-MAD, first guess at the structure, which DFT may not use (6 atoms): 16 s on 4 vCPUs (Intel Xeon).", "Our DFT code, r²SCAN single point, 5 runs (6 atoms): from 8 s (288 k-points, light settings) to 17 s (847 k-points) on 4 vCPUs (AMD EPYC), summing to 59 s.", "Our DFT code, r²SCAN relaxation (6 atoms, 375 k-points, 5 steps): 18 s on 4 vCPUs (AMD EPYC).", "Our DFT code, r²SCAN relaxation (6 atoms, 847 k-points, 5 steps): 13 s on 16 vCPUs (AMD EPYC).", "Our DFT code, r²SCAN single point with band energies (6 atoms, 375 k-points, bands at 202 k-points): 23 s on 4 vCPUs (AMD EPYC).", "Our DFT code, r²SCAN single point with density of states (6 atoms, 196 k-points, 1,568-point k-mesh for the density of states): 16 s on 4 vCPUs (AMD EPYC).", "Our DFT code, r²SCAN+SOC single point with density of states (6 atoms, 196 k-points, 1,568-point k-mesh for the density of states): 20 s on 16 vCPUs (AMD EPYC).", "Together these used 18 vCPU-minutes."]}}